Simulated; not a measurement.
{"series": "decomposition of an adsorbed fragment, as the site's atoms change (reaction: SiH₃* → SiH₂* + H*; crystal: Ge; face: (001)-2×1; cover of the other sites: none; site: the two atoms of one dimer; other atom's group: H)", "what_changes": "the site's atoms", "about": "These values are gathered from the members' own records, and the series may have further members that aren't given here. A pair of members is compared in the methods that have both. The methods disagree on it if two put it in opposite orders, each by more than any stated margin, and it's otherwise too close to tell if one is within that margin. Signs are counted likewise. A percentage is null where the mean size is within the margin. Agreement between methods doesn't show that they're right.", "quantities": [{"quantity": "the barrier from the lowest earlier minimum on the surface to the saddle, in eV", "methods_and_checks": ["Plane-wave PAW DFT on slabs in the DFT code, with no zero-point terms. A learned potential proposed the structures, r²SCAN+rVV10 converged them, and any other method is a single point on those. This sort of step missed our check against measurements. Against a barrier that we estimated from the measured lifetime of SiH₃ on Si(001) and an assumed prefactor, with zero-point terms added and the lowest of our mechanisms, r²SCAN+rVV10 was 0.34 eV too low (36% of its size). On the same structures the error was 0.34 eV (37%) in HSE06-D3(BJ), 0.53 eV (56%) in rev-vdW-DF2, 0.40 eV (43%) in RPBE. RPBE has no dispersion term, so can put a state that dispersion binds, as it does a large adsorbed molecule, far too high. The methods' agreement is therefore also counted without it."], "members": [{"member": "at the two atoms of one dimer (Ge–SiH₃ and Ge–H)", "note": "Its own record lists a doubt.", "r²SCAN+rVV10": 1.3, "HSE06-D3(BJ)": 1.41, "rev-vdW-DF2": 1.37, "RPBE": 1.51}, {"member": "at the two atoms of one dimer (Ge–SiH₃ and Sn–H)", "note": "Its own record lists a doubt. In one of its states a bare dimer is flat, and the methods disagree on what that costs.", "r²SCAN+rVV10": 1.19, "HSE06-D3(BJ)": 1.31, "rev-vdW-DF2": 1.36, "RPBE": 1.44}], "agreement": {"margin": 0.03, "all methods but RPBE": {"on_each_member's_sign": {"agree": 2, "disagree": 0}, "on_each_pair's_order": {"agree": 0, "disagree": 0, "too_close_to_tell": 1}}, "all methods": {"on_each_member's_sign": {"agree": 2, "disagree": 0}, "on_each_pair's_order": {"agree": 0, "disagree": 0, "too_close_to_tell": 1}}, "HSE06-D3(BJ) against r²SCAN+rVV10": {"on_each_member's_sign": {"agree": 2, "disagree": 0}, "on_each_pair's_order": {"agree": 1, "disagree": 0}, "mean_difference": 0.115, "mean_absolute_difference_as_percent_of_the_mean_size": 9.2, "mean_absolute_difference_in_changes_between_members_as_percent_of_their_mean_size": 9.1}, "rev-vdW-DF2 against r²SCAN+rVV10": {"on_each_member's_sign": {"agree": 2, "disagree": 0}, "on_each_pair's_order": {"agree": 0, "disagree": 0, "too_close_to_tell": 1}, "mean_difference": 0.12, "mean_absolute_difference_as_percent_of_the_mean_size": 9.6, "mean_absolute_difference_in_changes_between_members_as_percent_of_their_mean_size": 90.9}, "RPBE against r²SCAN+rVV10": {"on_each_member's_sign": {"agree": 2, "disagree": 0}, "on_each_pair's_order": {"agree": 1, "disagree": 0}, "mean_difference": 0.23, "mean_absolute_difference_as_percent_of_the_mean_size": 18.5, "mean_absolute_difference_in_changes_between_members_as_percent_of_their_mean_size": 36.4}}}, {"quantity": "the largest rise on the whole way from the reactants to the products, any desorption included, in eV", "methods_and_checks": ["Plane-wave PAW DFT on slabs in the DFT code, with no zero-point terms. A learned potential proposed the structures, r²SCAN+rVV10 converged them, and any other method is a single point on those. This sort of step missed our check against measurements. Against a barrier that we estimated from the measured lifetime of SiH₃ on Si(001) and an assumed prefactor, with zero-point terms added and the lowest of our mechanisms, r²SCAN+rVV10 was 0.34 eV too low (36% of its size). On the same structures the error was 0.34 eV (37%) in HSE06-D3(BJ), 0.53 eV (56%) in rev-vdW-DF2, 0.40 eV (43%) in RPBE. RPBE has no dispersion term, so can put a state that dispersion binds, as it does a large adsorbed molecule, far too high. The methods' agreement is therefore also counted without it."], "members": [{"member": "at the two atoms of one dimer (Ge–SiH₃ and Ge–H)", "note": "Its own record lists a doubt.", "r²SCAN+rVV10": 1.3, "HSE06-D3(BJ)": 1.41, "rev-vdW-DF2": 1.37, "RPBE": 1.51}, {"member": "at the two atoms of one dimer (Ge–SiH₃ and Sn–H)", "note": "Its own record lists a doubt. In one of its states a bare dimer is flat, and the methods disagree on what that costs.", "r²SCAN+rVV10": 1.19, "HSE06-D3(BJ)": 1.31, "rev-vdW-DF2": 1.36, "RPBE": 1.44}], "agreement": {"margin": 0.03, "all methods but RPBE": {"on_each_member's_sign": {"agree": 2, "disagree": 0}, "on_each_pair's_order": {"agree": 0, "disagree": 0, "too_close_to_tell": 1}}, "all methods": {"on_each_member's_sign": {"agree": 2, "disagree": 0}, "on_each_pair's_order": {"agree": 0, "disagree": 0, "too_close_to_tell": 1}}, "HSE06-D3(BJ) against r²SCAN+rVV10": {"on_each_member's_sign": {"agree": 2, "disagree": 0}, "on_each_pair's_order": {"agree": 1, "disagree": 0}, "mean_difference": 0.115, "mean_absolute_difference_as_percent_of_the_mean_size": 9.2, "mean_absolute_difference_in_changes_between_members_as_percent_of_their_mean_size": 9.1}, "rev-vdW-DF2 against r²SCAN+rVV10": {"on_each_member's_sign": {"agree": 2, "disagree": 0}, "on_each_pair's_order": {"agree": 0, "disagree": 0, "too_close_to_tell": 1}, "mean_difference": 0.12, "mean_absolute_difference_as_percent_of_the_mean_size": 9.6, "mean_absolute_difference_in_changes_between_members_as_percent_of_their_mean_size": 90.9}, "RPBE against r²SCAN+rVV10": {"on_each_member's_sign": {"agree": 2, "disagree": 0}, "on_each_pair's_order": {"agree": 1, "disagree": 0}, "mean_difference": 0.23, "mean_absolute_difference_as_percent_of_the_mean_size": 18.5, "mean_absolute_difference_in_changes_between_members_as_percent_of_their_mean_size": 36.4}}}, {"quantity": "the reaction energy, in eV", "methods_and_checks": ["Plane-wave PAW DFT on slabs in the DFT code, with no zero-point terms. A learned potential proposed the structures, r²SCAN+rVV10 converged them, and any other method is a single point on those. This sort of step missed our check against measurements. Against a barrier that we estimated from the measured lifetime of SiH₃ on Si(001) and an assumed prefactor, with zero-point terms added and the lowest of our mechanisms, r²SCAN+rVV10 was 0.34 eV too low (36% of its size). On the same structures the error was 0.34 eV (37%) in HSE06-D3(BJ), 0.53 eV (56%) in rev-vdW-DF2, 0.40 eV (43%) in RPBE. RPBE has no dispersion term, so can put a state that dispersion binds, as it does a large adsorbed molecule, far too high. The methods' agreement is therefore also counted without it."], "members": [{"member": "at the two atoms of one dimer (Ge–SiH₃ and Ge–H)", "note": "Its own record lists a doubt.", "r²SCAN+rVV10": -0.24, "HSE06-D3(BJ)": -0.17, "rev-vdW-DF2": -0.04, "RPBE": 0.05}, {"member": "at the two atoms of one dimer (Ge–SiH₃ and Sn–H)", "note": "Its own record lists a doubt. In one of its states a bare dimer is flat, and the methods disagree on what that costs.", "r²SCAN+rVV10": -0.2, "HSE06-D3(BJ)": -0.13, "rev-vdW-DF2": -0.02, "RPBE": 0.05}], "agreement": {"margin": 0.03, "all methods but RPBE": {"on_each_member's_sign": {"agree": 1, "disagree": 0, "too_close_to_tell": 1}, "on_each_pair's_order": {"agree": 0, "disagree": 0, "too_close_to_tell": 1}}, "all methods": {"on_each_member's_sign": {"agree": 0, "disagree": 2}, "on_each_pair's_order": {"agree": 0, "disagree": 0, "too_close_to_tell": 1}}, "HSE06-D3(BJ) against r²SCAN+rVV10": {"on_each_member's_sign": {"agree": 2, "disagree": 0}, "on_each_pair's_order": {"agree": 1, "disagree": 0}, "mean_difference": 0.07, "mean_absolute_difference_as_percent_of_the_mean_size": 31.8, "mean_absolute_difference_in_changes_between_members_as_percent_of_their_mean_size": 0.0}, "rev-vdW-DF2 against r²SCAN+rVV10": {"on_each_member's_sign": {"agree": 1, "disagree": 0, "too_close_to_tell": 1}, "on_each_pair's_order": {"agree": 0, "disagree": 0, "too_close_to_tell": 1}, "mean_difference": 0.19, "mean_absolute_difference_as_percent_of_the_mean_size": 86.4, "mean_absolute_difference_in_changes_between_members_as_percent_of_their_mean_size": 50.0}, "RPBE against r²SCAN+rVV10": {"on_each_member's_sign": {"agree": 0, "disagree": 2}, "on_each_pair's_order": {"agree": 0, "disagree": 0, "too_close_to_tell": 1}, "mean_difference": 0.27, "mean_absolute_difference_as_percent_of_the_mean_size": 122.7, "mean_absolute_difference_in_changes_between_members_as_percent_of_their_mean_size": 100.0}}}]}